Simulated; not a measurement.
{"formula": "InGa3Sb4", "space_group": "P-43m", "property": "Bader charges", "method": {"name": "r²SCAN+rVV10, with Bader's analysis of the density", "program": "our DFT code", "known_error": "In our tests on over 100 crystals, our DFT code's and VASP's mean charges of an element differed by 0.01 e in the median, and by about 0.3 e at most, in perchlorates, where our DFT code's match a calculation with all the electrons."}, "notes": ["A Bader charge is not an oxidation state: in a salt it's usually smaller, and in an alloy it also counts how the atoms share the space.", "Our own script averages the atoms' charges, and gives any maximum of the density on a bond between two like atoms of a non-metal or metalloid to those atoms.", "The values leave out spin–orbit coupling.", "The remaining notes are on the crystal's structure and ground state.", "With spin–orbit coupling a gap in r²SCAN+rVV10 is usually too narrow, so it needn't be nearer the real one than the gap without."], "caution": "The crystal's structure or ground state is in some doubt; see the notes after the results.", "structure": {"cell": {"a": 6.211}, "sites": [["In", "1a", 0, 0, 0], ["Ga", "3c", 0, 0.5, 0.5], ["Sb", "4e", 0.2583, 0.2583, 0.2583]], "relaxed_in": "r²SCAN+rVV10", "starting_structure": "an ordered model of a disordered alloy, made by putting other elements into a structure from the Materials Project or the Crystallography Open Database and relaxing it with the learned potential PET-OMat"}, "values": {"mean_charges_e": {"In": 0.48, "Ga": 0.38, "Sb": -0.41}, "mean_basin_volumes_Å3": {"In": 26.5, "Ga": 21.0, "Sb": 37.5}}, "ground_state": {"method": "r²SCAN+rVV10", "program": "our DFT code", "energy_above_hull_meV_per_atom": 14, "magnetic_order": "none"}, "notes_on_the_results": {"notes": ["The remaining notes are on the crystal's structure and ground state.", "In r²SCAN+rVV10, a gap as narrow as this crystal's is often half the real one, or less."]}, "run_times": {"this_property": ["Our DFT code, r²SCAN+rVV10 single point with Bader charges (8 atoms, 256 k-points): 17 s on 4 vCPUs (AMD EPYC)."]}}